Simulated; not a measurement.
{"material": "amorphous Sb₅₁Ge₁₇Se₂₆Te₆", "nominal_atomic_percent": {"Ge": 17.0, "Sb": 51.0, "Se": 26.0, "Te": 6.0}, "how_its_cells_were_made": "A learned potential (a NEP) cooled 6 melts of about 100 atoms (starting temperature 1200 K) at 0.7 K/ps, under 0.3 GPa, and another, PET-MAD, annealed them. VASP, in r²SCAN+rVV10 without spin, then relaxed each glass's atoms and volume at 0 K. The melts were cooled under a load, which was chosen to bring six trial glasses near their measured densities. So fast a quench leaves more disorder than a real glass has, and the composition may really crystallise or unmix.", "cells": 6, "density": {"method": "The volume that VASP's r²SCAN+rVV10 gave after the learned potential's quench.", "known_error": "It was about 4% under the measured density in 32 chalcogenide glasses and films.", "g_per_cm3": 5.65}, "thermal_conductivity": {"method": "Calculated by the harmonic theory of Allen and Feldman, in r²SCAN+rVV10 without spin, by our plane-wave PAW DFT code. That relaxed each cell's atoms again at its volume, to 0.003 eV/Å, and found its force constants by perturbation theory, at 300 eV and Γ. They were interpolated to 4×4×4 wavevectors, with the long-ranged forces of the Born charges. Those forces are left out in cells 1, 2, 4, 5 and 6, and the levels there are smeared by 0.05 eV. A mode's diffusivity sums its couplings to the others by the heat flux, and we gave that sum's delta function a Gaussian's standard deviation of 0.33 to 0.35 meV, which is four spacings of the lower half of the modes. The modes have Bose–Einstein statistics, and the structure is frozen at every temperature. Anharmonicity, the long free paths of sound waves, any electrons' heat and a film's interfaces are left out.", "known_error": "It usually reads low, and it failed its check on changes. For about 35 chalcogenide glasses and films at room temperature, it gave a median of about 0.75 of the measured value, and 0.6 to 1.15 for eight in ten. Most bulk selenides read about 0.7, as did Ge₂Sb₂Te₅, the best-measured film, while one laboratory's films and two Te-rich glasses mostly read high. It followed the changes among bulk Ge–Ga–Se glasses, but among like tellurides it did worse than assuming none. Other temperatures are unchecked, and many such glasses soften or crystallise below 600 K.", "numerical_tests": "In tests on about ten chalcogenide cells, another k-point moved the value at 300 K by up to 4%, and the recommended 500 eV by about 1% at most. Leaving out the Born charges' forces lowered it by 2 to 6%. VASP's force constants, with our own sum, gave 7% more in one cell. Twice the atoms moved GeSe₂'s by −1 ± 3%.", "cautions": ["Some of these results are doubtful; see the notes after them."], "at_300_k_w_per_m_k": 0.171, "its_standard_error_over_the_cells": 0.007, "by_cell_at_300_k_w_per_m_k": {"1": 0.18, "2": 0.161, "3": 0.152, "4": 0.196, "5": 0.159, "6": 0.177}, "thermal_diffusivity_at_300_k_mm2_per_s": 0.129, "by_temperature_w_per_m_k": {"100 K": 0.159, "150 K": 0.166, "200 K": 0.169, "250 K": 0.17, "300 K": 0.171, "400 K": 0.172, "500 K": 0.172, "600 K": 0.172}, "notes_on_the_results": {"cautions": ["In cell 1, some interpolated modes away from Γ are imaginary, and are left out.", "Cell 6: Its response to a field was very uneven, or off by over 10% by the program's estimate, so it was run again without the field."]}}, "minimum_thermal_conductivity": {"method": "Cahill and Pohl's formula, for comparison, with the speeds of sound from Voigt's averages of VASP's r²SCAN+rVV10 elastic constants. For those a learned potential proposed how the ions follow a strain.", "known_error": "It reads high. For about 35 chalcogenides, the value at 300 K was a median 1.3 times the measured one, and 1.1 to 2.1 for eight in ten. Such cells' Young's moduli average about 14% under the measured ones, so the speeds are probably a little low.", "longitudinal_and_transverse_speeds_km_per_s": [2.62, 1.45], "at_300_k_w_per_m_k": 0.31, "at_high_temperature_w_per_m_k": 0.32}, "thermodynamics": {"method": "Our harmonic sums over the same r²SCAN+rVV10 modes of our DFT code, at constant volume.", "known_error": "They weren't checked against measurements. They leave out anharmonicity, expansion, the glass transition and the configurational entropy.", "heat_capacity_j_per_g_k": {"100 K": 0.189, "150 K": 0.215, "200 K": 0.226, "250 K": 0.232, "300 K": 0.235, "400 K": 0.238, "500 K": 0.24, "600 K": 0.241}, "vibrational_entropy_at_300_k_j_per_k_and_mole_of_atoms": 45.0, "zero_point_energy_mev_per_atom": 21.5}, "vibrations": {"method": "Our sums over the same harmonic r²SCAN+rVV10 modes and Allen–Feldman diffusivities of our DFT code, with the cells pooled. A participation ratio is 1 where all atoms share a mode's energy equally.", "known_error": "They weren't checked against measurements. In four cells of various glasses, VASP's wavenumbers agreed within about 5 cm⁻¹ (root mean square). So small a cell describes the lowest band poorly, and overstates a localised mode's participation ratio.", "columns": ["per cent of the modes", "their mean diffusivity in mm²/s", "per cent of the conductivity at 300 K", "their mean participation ratio at Γ", "per cent of the infrared intensity at Γ, by the Born charges of cell 3"], "by_wavenumber_per_cm": {"0 to 20": [2.1, 0.611, 10.1, 0.32, 0.9], "20 to 40": [9.3, 0.32, 23.9, 0.48, 3.3], "40 to 60": [13.6, 0.225, 24.5, 0.51, 4.6], "60 to 80": [13.7, 0.172, 18.7, 0.47, 9.2], "80 to 100": [10.0, 0.121, 9.5, 0.38, 7.9], "100 to 120": [6.6, 0.068, 3.5, 0.25, 9.3], "120 to 140": [7.4, 0.053, 3.1, 0.22, 7.9], "140 to 160": [11.4, 0.043, 3.8, 0.22, 12.0], "160 to 180": [7.9, 0.025, 1.5, 0.14, 7.8], "180 to 200": [5.2, 0.015, 0.6, 0.08, 11.5], "200 to 220": [5.3, 0.011, 0.4, 0.07, 9.9], "220 to 240": [3.0, 0.007, 0.1, 0.05, 6.3], "240 to 260": [2.7, 0.005, 0.1, 0.05, 4.5], "260 to 280": [1.5, 0.005, 0.0, 0.04, 3.6], "280 to 300": [0.2, 0.003, 0.0, 0.03, 0.8], "300 to 320": [0.1, 0.0, 0.0, 0.03, 0.6]}}, "run_times": ["r²SCAN+rVV10 relaxation, perturbation theory and Allen–Feldman sums in our DFT code, 5 runs (99 to 101 atoms): 965 to 1,097 s each on 16 vCPUs (AMD EPYC).", "r²SCAN+rVV10 relaxation, perturbation theory with a field and Allen–Feldman sums in our DFT code, 2 runs (99 to 101 atoms): 1,039 to 1,289 s each on 16 vCPUs (AMD EPYC)."]}